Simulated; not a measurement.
{"material": "V₃Pd on Ge(110)", "family": "metallic compounds on silicon and germanium", "design": {"semiconductor": "Ge", "face": "(110)", "contact": "V3Pd"}, "name": "V₃Pd on Ge(110)", "semiconductor": "Ge", "semiconductor_face": "(110)", "contact": "V3Pd", "contact_structure": "relaxed from COD 1523039", "contact_space_group": "Pm-3n", "spin": "none, so any magnetic order is left out", "terminating_element": null, "segregated_element": null, "method": "Periodic cells of alternating semiconductor and contact, each with two interfaces and its own orientation of the contact, which takes the strain. The learned potential PET-MAD chose each cell's endings and arrangement. Our DFT code then relaxed all but the semiconductor's middle in r²SCAN (PAW, 480 eV). A barrier joins r²SCAN's Fermi level to the bulk's HSE06 band edges through the electrostatic potential in that middle, with spin–orbit coupling in the valence edge. It and the interface energy are means of the cell's two interfaces. The interface energy is against the bulk semiconductor and the strained contact, whose strain energy is the learned potential's, at the chemical potentials given, and against the pure element for any added atoms. A relaxation has settled once its forces are under 0.12 eV/Å and the next step promises under 0.03 eV, or once they are under 0.35 eV/Å and two steps have gained under 0.03 eV.", "check_against_measurements": {"summary": "This method failed its comparison with measurements on such contacts. Against published barriers of 12 compound contacts on Si and Ge, half of them sputtered nitrides and most with one reading, it was 0.30 eV off (root mean square). The difference between two contacts was 0.36 eV off, which is worse than the 0.26 eV of predicting none, and had the right sign in only 7 of 18 pairs that differ by 0.2 eV or more. Three of the nitrides, including the worst miss, had an amorphous layer at the interface, which the calculation lacks, but it fails without them too. SiGe and interface energies are unchecked. So these values are this method's, and aren't known to be a real contact's.", "properties": {}}, "known_limit": "In the comparison with measurements, six of the seven contacts on Ge whose electron barriers were calculated under 0.35 eV measure 0.49 to 0.60 eV. So a low calculated electron barrier on Ge, or a high one for holes, is probably not a real contact's.", "notes": ["every interface is clean and at 0 K; the search lets the outer 3 to 4 Å of each crystal mix, which for a reactive metal can take up most or all of the contact, as that may be only 11 Å thick", "the search is short and can miss the lowest arrangement, and the barriers have no image lowering or band bending", "the k-mesh is shifted to leave out the zone's centre, so states at a band's very edge aren't sampled; a negative barrier means that the Fermi level lies in the band, and its size is rough", "VASP supplied the band edges' small steps from the k-mesh to the true extrema, and the spin–orbit shift"], "caution": "Some of these results are doubtful; see the notes after them.", "electron_barrier_eV": 0.59, "hole_barrier_eV": 0.06, "hse06_band_gap_eV": 0.65, "interface_energy_J_per_m2": 0.42, "values_are": "means over the cells", "cells_without_a_result": 0, "barrier_standard_error_eV": 0.1, "barrier_standard_error_is": "from the 0.14 eV by which such a contact's cells usually scatter", "chemical_potentials_against_the_elements_eV": {"Ge": 0.0, "V": -0.09, "Pd": -0.28}, "cells": [{"contact_face": "(110)", "contact_strains_percent": [2.8, 2.8], "area_angstrom2": 68.3, "formula": "Ge77Pd23V48", "electron_barrier_eV": 0.6, "hole_barrier_eV": 0.05, "interface_energy_J_per_m2": 0.43, "k_mesh": [4, 4, 1], "largest_force_eV_per_angstrom": 0.1, "relaxation_settled": true, "thickest_mixed_layer_angstrom": 1.9, "contact_atoms": 71, "contact_atoms_over_3.6_angstrom_from_the_semiconductors": 44, "structure_from_the_learned_potential": {"lattice_angstrom": [[4.013, 5.676, 0.0], [-8.027, 5.676, 0.0], [-2.22, -2.098, 39.869]], "species": ["Pd", "Pd", "Pd", "Pd", "V", "V", "V", "V", "V", "V", "V", "V", "V", "V", "V", "V", "Pd", "Pd", "Pd", "Pd", "Ge", "Ge", "Ge", "Pd", "Ge", "Ge", "Ge", "Pd", "Ge", "Ge", "Ge", "Ge", "Ge", "Ge", "Ge", "Ge", "Ge", "Ge", "Ge", "Ge", "Ge", "Ge", "Ge", "Ge", "Ge", "Ge", "Ge", "Ge", "Ge", "Ge", "Ge", "Ge", "Ge", "Ge", "Ge", "Ge", "Ge", "Ge", "Ge", "Ge", "Ge", "Ge", "Ge", "Ge", "Ge", "Ge", "Ge", "Ge", "Ge", "Ge", "Ge", "Ge", "Ge", "Ge", "Ge", "Ge", "Ge", "Ge", "Ge", "Ge", "Ge", "Ge", "Ge", "Ge", "Ge", "Ge", "Ge", "Ge", "Ge", "Ge", "Ge", "Ge", "Ge", "Ge", "Ge", "Ge", "Pd", "Ge", "Ge", "Ge", "Pd", "Pd", "Pd", "Pd", "V", "V", "V", "V", "V", "V", "V", "V", "V", "V", "V", "V", "Pd", "Pd", "Pd", "Pd", "V", "V", "V", "V", "V", "V", "V", "V", "V", "V", "V", "V", "Pd", "Pd", "Pd", "Pd", "V", "V", "V", "V", "V", "V", "V", "V", "V", "V", "V", "V"], "cartesian_positions_angstrom": [[-1.626, 7.412, -16.934], [-1.592, 3.161, -16.907], [2.389, 4.587, -16.889], [-5.622, 6.019, -16.863], [-0.112, 5.272, -16.098], [-3.13, 5.279, -16.079], [0.911, 2.466, -16.038], [-4.122, 8.128, -16.022], [0.431, 8.113, -15.322], [-1.634, 9.541, -15.256], [-3.659, 10.981, -15.252], [2.435, 6.731, -15.179], [-2.104, 6.642, -14.542], [-1.105, 3.892, -14.445], [1.908, 3.874, -14.458], [-5.08, 6.726, -14.388], [0.395, 6.045, -13.652], [-3.545, 4.476, -13.57], [0.447, 1.829, -13.504], [-3.59, 8.764, -13.466], [-0.91, 8.147, -12.974], [-6.481, 5.268, -12.935], [-2.063, 2.228, -12.7], [2.984, 5.338, -12.494], [-3.267, 6.552, -12.303], [0.113, 4.127, -12.146], [-5.658, 8.446, -12.027], [-1.874, 9.409, -11.107], [2.002, 7.002, -10.284], [-7.896, 5.637, -10.203], [-0.022, 5.555, -10.077], [-2.026, 7.02, -10.052], [-4.216, 5.521, -10.077], [-5.988, 7.199, -9.915], [-1.995, 2.738, -8.132], [-4.0, 9.999, -8.08], [-2.033, 8.512, -8.049], [-0.033, 4.232, -8.011], [-3.984, 4.19, -8.006], [2.022, 2.924, -7.955], [-2.007, 7.095, -6.02], [-6.02, 7.095, -6.02], [2.007, 7.095, -6.02], [-4.013, 5.676, -6.02], [-8.027, 5.676, -6.02], [0.0, 5.676, -6.02], [-4.013, 4.257, -4.013], [-4.013, 9.932, -4.013], [0.0, 4.257, -4.013], [-2.007, 8.514, -4.013], [-6.02, 8.514, -4.013], [-2.007, 2.838, -4.013], [-2.007, 7.095, -2.007], [-6.02, 7.095, -2.007], [2.007, 7.095, -2.007], [-4.013, 5.676, -2.007], [-8.027, 5.676, -2.007], [0.0, 5.676, -2.007], [-4.013, 4.257, 0.0], [-4.013, 9.932, 0.0], [0.0, 4.257, 0.0], [-2.007, 8.514, 0.0], [-6.02, 8.514, 0.0], [-2.007, 2.838, 0.0], [-2.007, 7.095, 2.007], [-6.02, 7.095, 2.007], [2.007, 7.095, 2.007], [-4.013, 5.676, 2.007], [-8.027, 5.676, 2.007], [0.0, 5.676, 2.007], [-4.013, 4.257, 4.013], [-4.013, 9.932, 4.013], [0.0, 4.257, 4.013], [-2.007, 8.514, 4.013], [-6.02, 8.514, 4.013], [-2.007, 2.838, 4.013], [-2.007, 7.095, 6.02], [-6.02, 7.095, 6.02], [2.007, 7.095, 6.02], [-4.013, 5.676, 6.02], [-8.027, 5.676, 6.02], [0.0, 5.676, 6.02], [-0.029, 4.206, 7.941], [2.041, 2.906, 7.94], [-3.962, 9.952, 8.049], [-4.046, 4.233, 8.06], [-2.036, 2.821, 8.057], [-2.021, 8.43, 8.166], [-0.077, 5.7, 9.82], [-5.908, 7.15, 9.886], [-3.958, 5.652, 10.09], [1.956, 7.077, 10.094], [-7.906, 5.716, 10.098], [-2.006, 7.164, 10.385], [-5.798, 8.684, 11.81], [0.074, 4.399, 11.834], [-0.432, 1.762, 12.164], [-3.34, 10.4, 12.329], [-4.354, 4.564, 12.33], [0.902, 7.582, 12.411], [-1.781, 8.162, 12.778], [2.166, 5.276, 13.142], [-1.928, 3.993, 13.181], [-5.8, 6.647, 13.195], [-3.233, 6.192, 13.925], [-0.343, 6.038, 13.961], [-4.328, 8.784, 13.971], [0.68, 3.181, 14.072], [-5.864, 4.515, 14.691], [-3.885, 3.163, 14.732], [0.18, 0.331, 14.74], [-1.808, 1.751, 14.774], [-2.306, 7.466, 15.486], [1.685, 4.597, 15.626], [-5.331, 7.444, 15.621], [-1.305, 4.63, 15.62], [-3.832, 5.324, 16.351], [-3.832, 9.566, 16.418], [0.182, 6.735, 16.416], [0.182, 2.467, 16.458], [-6.336, 6.013, 17.184], [-2.331, 3.196, 17.183], [-1.318, 8.867, 17.186], [2.688, 6.022, 17.193], [-3.826, 7.441, 18.039], [0.183, 4.606, 18.064], [-1.83, 6.03, 18.036], [2.195, 3.18, 18.071], [-3.333, 10.276, 18.905], [0.678, 7.438, 18.897], [-4.32, 4.628, 18.882], [-0.312, 1.778, 18.931], [-1.825, 8.161, 19.685], [2.19, 5.314, 19.704], [-5.837, 6.735, 19.698], [-1.826, 3.901, 19.69], [-4.323, 8.873, 20.503], [-0.316, 6.039, 20.481], [-3.337, 6.018, 20.459], [0.679, 3.178, 20.492], [-5.848, 4.606, 21.334], [-1.82, 1.766, 21.325], [-3.837, 3.184, 21.322], [0.184, 0.352, 21.351], [-5.332, 7.456, 22.204], [-1.325, 4.611, 22.192], [-2.33, 7.454, 22.202], [1.691, 4.612, 22.217]]}, "structure_relaxed_in_r2scan": {"lattice_angstrom": [[4.013, 5.676, 0.0], [-8.027, 5.676, 0.0], [-2.231, -2.183, 39.862]], "species": ["Pd", "Pd", "Pd", "Pd", "V", "V", "V", "V", "V", "V", "V", "V", "V", "V", "V", "V", "Pd", "Pd", "Pd", "Pd", "Ge", "Ge", "Ge", "Pd", "Ge", "Ge", "Ge", "Pd", "Ge", "Ge", "Ge", "Ge", "Ge", "Ge", "Ge", "Ge", "Ge", "Ge", "Ge", "Ge", "Ge", "Ge", "Ge", "Ge", "Ge", "Ge", "Ge", "Ge", "Ge", "Ge", "Ge", "Ge", "Ge", "Ge", "Ge", "Ge", "Ge", "Ge", "Ge", "Ge", "Ge", "Ge", "Ge", "Ge", "Ge", "Ge", "Ge", "Ge", "Ge", "Ge", "Ge", "Ge", "Ge", "Ge", "Ge", "Ge", "Ge", "Ge", "Ge", "Ge", "Ge", "Ge", "Ge", "Ge", "Ge", "Ge", "Ge", "Ge", "Ge", "Ge", "Ge", "Ge", "Ge", "Ge", "Ge", "Ge", "Pd", "Ge", "Ge", "Ge", "Pd", "Pd", "Pd", "Pd", "V", "V", "V", "V", "V", "V", "V", "V", "V", "V", "V", "V", "Pd", "Pd", "Pd", "Pd", "V", "V", "V", "V", "V", "V", "V", "V", "V", "V", "V", "V", "Pd", "Pd", "Pd", "Pd", "V", "V", "V", "V", "V", "V", "V", "V", "V", "V", "V", "V"], "cartesian_positions_angstrom": [[-1.591, 7.476, -16.911], [-1.577, 3.242, -16.912], [2.379, 4.639, -16.885], [-5.606, 6.115, -16.862], [-0.097, 5.367, -16.098], [-3.133, 5.312, -16.02], [0.897, 2.528, -16.049], [-4.107, 8.214, -16.048], [0.478, 8.292, -15.209], [-1.65, 9.656, -15.229], [-3.662, 11.062, -15.252], [2.45, 6.808, -15.166], [-2.11, 6.722, -14.558], [-1.156, 3.987, -14.454], [1.856, 3.95, -14.458], [-5.059, 6.861, -14.41], [0.39, 6.109, -13.63], [-3.628, 4.758, -13.309], [0.433, 1.89, -13.518], [-3.629, 8.876, -13.54], [-0.854, 8.255, -13.016], [-6.437, 5.363, -12.972], [-2.05, 2.329, -12.696], [2.989, 5.384, -12.51], [-2.95, 6.909, -12.209], [0.142, 4.15, -12.173], [-5.634, 8.462, -12.047], [-1.876, 9.512, -11.165], [1.978, 7.023, -10.307], [-7.88, 5.643, -10.209], [-0.013, 5.518, -10.07], [-2.129, 6.81, -9.906], [-4.23, 5.4, -10.001], [-5.954, 7.173, -9.947], [-2.007, 2.734, -8.118], [-4.015, 10.001, -8.079], [-2.076, 8.477, -8.028], [-0.025, 4.216, -8.001], [-4.038, 4.123, -7.946], [2.025, 2.898, -7.967], [-2.007, 7.095, -6.02], [-6.02, 7.095, -6.02], [2.007, 7.095, -6.02], [-4.013, 5.676, -6.02], [-8.027, 5.676, -6.02], [0.0, 5.676, -6.02], [-4.013, 4.257, -4.013], [-4.013, 9.932, -4.013], [0.0, 4.257, -4.013], [-2.007, 8.514, -4.013], [-6.02, 8.514, -4.013], [-2.007, 2.838, -4.013], [-2.007, 7.095, -2.007], [-6.02, 7.095, -2.007], [2.007, 7.095, -2.007], [-4.013, 5.676, -2.007], [-8.027, 5.676, -2.007], [0.0, 5.676, -2.007], [-4.013, 4.257, 0.0], [-4.013, 9.932, 0.0], [0.0, 4.257, 0.0], [-2.007, 8.514, 0.0], [-6.02, 8.514, 0.0], [-2.007, 2.838, 0.0], [-2.007, 7.095, 2.007], [-6.02, 7.095, 2.007], [2.007, 7.095, 2.007], [-4.013, 5.676, 2.007], [-8.027, 5.676, 2.007], [0.0, 5.676, 2.007], [-4.013, 4.257, 4.013], [-4.013, 9.932, 4.013], [0.0, 4.257, 4.013], [-2.007, 8.514, 4.013], [-6.02, 8.514, 4.013], [-2.007, 2.838, 4.013], [-2.007, 7.095, 6.02], [-6.02, 7.095, 6.02], [2.007, 7.095, 6.02], [-4.013, 5.676, 6.02], [-8.027, 5.676, 6.02], [0.0, 5.676, 6.02], [-0.02, 4.205, 7.924], [2.053, 2.92, 7.922], [-3.948, 9.965, 8.038], [-4.047, 4.232, 8.051], [-2.026, 2.829, 8.036], [-2.018, 8.425, 8.166], [-0.062, 5.694, 9.802], [-5.882, 7.184, 9.868], [-3.96, 5.646, 10.085], [1.956, 7.07, 10.059], [-7.874, 5.737, 10.098], [-1.999, 7.148, 10.391], [-5.783, 8.696, 11.831], [0.08, 4.412, 11.828], [-0.458, 1.74, 12.188], [-3.364, 10.356, 12.316], [-4.362, 4.574, 12.349], [0.921, 7.534, 12.412], [-1.792, 8.106, 12.761], [2.148, 5.263, 13.169], [-1.904, 3.996, 13.193], [-5.806, 6.642, 13.2], [-3.214, 6.203, 13.926], [-0.343, 6.017, 14.0], [-4.341, 8.782, 14.009], [0.692, 3.164, 14.058], [-5.903, 4.491, 14.633], [-3.872, 3.117, 14.668], [0.154, 0.334, 14.739], [-1.808, 1.766, 14.784], [-2.291, 7.479, 15.495], [1.691, 4.594, 15.646], [-5.348, 7.401, 15.654], [-1.341, 4.606, 15.648], [-3.842, 5.309, 16.353], [-3.829, 9.546, 16.428], [0.171, 6.726, 16.426], [0.192, 2.475, 16.463], [-6.376, 5.996, 17.171], [-2.336, 3.149, 17.184], [-1.298, 8.884, 17.173], [2.698, 6.028, 17.186], [-3.838, 7.431, 18.031], [0.182, 4.602, 18.046], [-1.832, 6.012, 18.027], [2.196, 3.178, 18.054], [-3.338, 10.273, 18.915], [0.678, 7.429, 18.91], [-4.324, 4.611, 18.9], [-0.317, 1.778, 18.931], [-1.828, 8.151, 19.685], [2.181, 5.298, 19.709], [-5.829, 6.726, 19.691], [-1.833, 3.903, 19.702], [-4.324, 8.865, 20.505], [-0.323, 6.033, 20.484], [-3.338, 6.023, 20.462], [0.671, 3.159, 20.494], [-5.837, 4.602, 21.355], [-1.826, 1.765, 21.334], [-3.836, 3.179, 21.349], [0.178, 0.349, 21.348], [-5.327, 7.469, 22.212], [-1.293, 4.619, 22.219], [-2.356, 7.424, 22.211], [1.67, 4.577, 22.228]]}}, {"contact_face": "(110)", "contact_strains_percent": [-3.1, -3.1], "area_angstrom2": 91.1, "formula": "Ge104Pd33V73", "electron_barrier_eV": 0.58, "hole_barrier_eV": 0.07, "interface_energy_J_per_m2": 0.42, "k_mesh": [4, 2, 1], "largest_force_eV_per_angstrom": 0.06, "relaxation_settled": true, "thickest_mixed_layer_angstrom": 1.6, "contact_atoms": 106, "contact_atoms_over_3.6_angstrom_from_the_semiconductors": 65, "structure_from_the_learned_potential": {"lattice_angstrom": [[8.027, 0.0, 0.0], [0.0, 11.351, 0.0], [-1.352, 1.64, 41.095]], "species": ["V", "V", "V", "V", "V", "V", "V", "V", "V", "V", "V", "V", "V", "V", "V", "V", "V", "V", "Pd", "Pd", "Pd", "Pd", "Pd", "Pd", "Ge", "Ge", "Ge", "Ge", "Pd", "Pd", "Ge", "Ge", "Ge", "Ge", "Ge", "Ge", "Ge", "Ge", "Ge", "Ge", "Ge", "Ge", "Ge", "Ge", "Ge", "Ge", "Ge", "Ge", "Ge", "Ge", "Ge", "Ge", "Ge", "Ge", "Ge", "Ge", "Ge", "Ge", "Ge", "Ge", "Ge", "Ge", "Ge", "Ge", "Ge", "Ge", "Ge", "Ge", "Ge", "Ge", "Ge", "Ge", "Ge", "Ge", "Ge", "Ge", "Ge", "Ge", "Ge", "Ge", "Ge", "Ge", "Ge", "Ge", "Ge", "Ge", "Ge", "Ge", "Ge", "Ge", "Ge", "Ge", "Ge", "Ge", "Ge", "Ge", "Ge", "Ge", "Ge", "Ge", "Ge", "Ge", "Ge", "Ge", "Ge", "Ge", "Ge", "Ge", "Ge", "Ge", "Ge", "Ge", "Ge", "Ge", "Ge", "Ge", "Ge", "Ge", "Ge", "Ge", "Ge", "Ge", "Pd", "Ge", "Ge", "Ge", "Ge", "Pd", "V", "Ge", "Ge", "Ge", "Pd", "Pd", "Pd", "Pd", "Pd", "Ge", "V", "V", "V", "V", "V", "V", "V", "V", "V", "V", "V", "V", "V", "V", "V", "V", "V", "V", "Pd", "Pd", "Pd", "Pd", "Pd", "Pd", "V", "V", "V", "V", "V", "V", "V", "V", "V", "V", "V", "V", "V", "V", "V", "V", "V", "V", "Pd", "Pd", "Pd", "Pd", "Pd", "Pd", "V", "V", "V", "V", "V", "V", "V", "V", "V", "V", "V", "V", "V", "V", "V", "V", "V", "V", "Pd", "Pd", "Pd", "Pd", "Pd", "Pd"], "cartesian_positions_angstrom": [[0.546, 5.847, -16.243], [3.225, 2.054, -16.216], [3.244, 10.586, -16.219], [5.929, 6.79, -16.193], [5.934, 9.636, -16.161], [0.548, 3.002, -16.138], [1.923, 8.222, -15.382], [4.566, 4.425, -15.359], [3.23, 6.319, -15.358], [0.534, 10.091, -15.336], [5.949, 2.556, -15.316], [7.263, 0.65, -15.28], [7.206, 4.849, -14.613], [4.6, 0.171, -14.57], [1.899, 3.975, -14.565], [4.597, 8.691, -14.567], [1.869, 1.104, -14.543], [7.307, 7.806, -14.557], [1.119, 6.289, -13.683], [3.896, 2.486, -13.641], [2.587, 10.099, -13.631], [5.269, 6.402, -13.608], [6.597, 10.153, -13.514], [7.927, 2.472, -13.462], [3.021, 7.572, -12.87], [5.665, 4.049, -12.806], [0.594, 11.269, -12.674], [5.893, 1.26, -12.651], [3.295, 4.928, -12.408], [0.743, 8.64, -12.202], [4.484, 10.133, -12.082], [0.325, 4.583, -12.073], [6.294, 8.119, -12.064], [2.057, 2.665, -12.022], [1.805, 7.36, -10.183], [0.167, 11.31, -10.128], [3.744, 5.732, -10.141], [6.136, 1.329, -10.109], [5.874, 6.978, -9.958], [2.132, 1.402, -9.926], [4.132, 11.3, -9.929], [7.987, 5.718, -9.921], [6.008, 2.85, -8.096], [3.996, 4.327, -8.097], [0.018, 9.934, -8.054], [6.036, 8.499, -8.032], [1.99, 8.516, -8.021], [2.051, 2.862, -7.983], [8.04, 4.223, -8.003], [4.019, 9.876, -7.973], [6.02, 7.095, -6.02], [6.02, 1.419, -6.02], [2.007, 7.095, -6.02], [2.007, 1.419, -6.02], [0.0, 0.0, -6.02], [0.0, 5.676, -6.02], [4.013, 0.0, -6.02], [4.013, 5.676, -6.02], [0.0, 9.932, -4.013], [0.0, 4.257, -4.013], [4.013, 9.932, -4.013], [4.013, 4.257, -4.013], [2.007, 2.838, -4.013], [2.007, 8.514, -4.013], [6.02, 2.838, -4.013], [6.02, 8.514, -4.013], [2.007, 1.419, -2.007], [2.007, 7.095, -2.007], [6.02, 1.419, -2.007], [6.02, 7.095, -2.007], [4.013, 5.676, -2.007], [4.013, 0.0, -2.007], [0.0, 5.676, -2.007], [0.0, 0.0, -2.007], [4.013, 4.257, 0.0], [4.013, 9.932, 0.0], [0.0, 4.257, 0.0], [0.0, 9.932, 0.0], [6.02, 8.514, 0.0], [6.02, 2.838, 0.0], [2.007, 8.514, 0.0], [2.007, 2.838, 0.0], [6.02, 7.095, 2.007], [6.02, 1.419, 2.007], [2.007, 7.095, 2.007], [2.007, 1.419, 2.007], [0.0, 0.0, 2.007], [0.0, 5.676, 2.007], [4.013, 0.0, 2.007], [4.013, 5.676, 2.007], [0.0, 9.932, 4.013], [0.0, 4.257, 4.013], [4.013, 9.932, 4.013], [4.013, 4.257, 4.013], [2.007, 2.838, 4.013], [2.007, 8.514, 4.013], [6.02, 2.838, 4.013], [6.02, 8.514, 4.013], [2.007, 1.419, 6.02], [2.007, 7.095, 6.02], [6.02, 1.419, 6.02], [6.02, 7.095, 6.02], [4.013, 5.676, 6.02], [4.013, 0.0, 6.02], [0.0, 5.676, 6.02], [0.0, 0.0, 6.02], [2.0, 8.525, 7.986], [4.031, 4.232, 8.007], [8.036, 9.95, 8.014], [6.017, 2.82, 8.032], [3.978, 9.932, 8.035], [6.02, 8.556, 8.026], [2.007, 2.841, 8.076], [8.024, 4.256, 8.084], [5.962, 1.24, 9.904], [2.092, 7.056, 9.923], [4.161, 5.702, 9.964], [8.027, 11.302, 10.028], [3.82, -0.006, 10.072], [0.033, 5.749, 10.104], [6.081, 7.264, 10.106], [1.876, 1.536, 10.169], [0.251, 10.102, 12.083], [1.891, 8.189, 12.071], [5.726, 2.251, 12.08], [4.409, 4.467, 12.085], [3.44, 10.401, 12.456], [3.016, 1.696, 12.524], [5.948, 6.603, 12.577], [0.655, 2.784, 12.601], [0.428, 5.551, 12.635], [5.965, 9.243, 12.683], [3.938, 7.948, 13.465], [6.57, 4.165, 13.486], [2.472, 4.25, 13.549], [5.33, 0.296, 13.554], [7.944, 7.888, 13.587], [1.147, 0.394, 13.704], [4.623, 5.648, 14.438], [4.512, 2.742, 14.479], [1.938, 9.461, 14.476], [1.938, 6.578, 14.498], [7.251, 1.802, 14.516], [7.278, 10.264, 14.629], [3.271, 0.377, 15.198], [1.879, 2.307, 15.269], [4.569, 9.799, 15.278], [7.223, 6.031, 15.284], [5.922, 7.94, 15.286], [0.5, 4.144, 15.301], [5.89, 3.687, 16.107], [3.242, 7.498, 16.111], [3.236, 4.643, 16.123], [5.903, 0.859, 16.167], [0.592, 11.29, 16.177], [0.57, 8.424, 16.166], [6.566, 9.831, 17.096], [1.226, 6.051, 17.028], [3.883, 2.268, 17.04], [2.576, 9.864, 17.044], [5.231, 6.06, 17.042], [7.91, 2.278, 17.062], [4.574, 11.27, 17.91], [7.255, 7.475, 17.921], [1.891, 3.7, 17.923], [4.551, 8.411, 17.924], [7.224, 4.636, 17.915], [1.893, 0.86, 17.92], [1.897, 7.954, 18.766], [4.558, 4.164, 18.762], [7.246, 0.384, 18.79], [3.223, 6.056, 18.769], [5.9, 2.277, 18.774], [0.564, 9.847, 18.784], [3.224, 10.314, 19.645], [5.893, 6.532, 19.631], [0.549, 2.752, 19.637], [5.908, 9.377, 19.67], [0.563, 5.598, 19.638], [3.245, 1.817, 19.65], [3.888, 7.95, 20.524], [6.568, 4.172, 20.51], [1.229, 0.395, 20.525], [7.912, 7.955, 20.517], [2.553, 4.17, 20.519], [5.235, 0.389, 20.518], [1.898, 9.384, 21.394], [4.563, 5.588, 21.379], [7.247, 1.814, 21.396], [1.878, 6.527, 21.394], [4.56, 2.752, 21.396], [7.236, 10.318, 21.391], [7.236, 6.056, 22.252], [1.892, 2.282, 22.265], [4.565, 9.847, 22.26], [0.54, 4.165, 22.262], [3.239, 0.396, 22.267], [5.899, 7.952, 22.252], [0.549, 8.429, 23.114], [3.208, 4.636, 23.121], [5.888, 0.86, 23.117], [3.229, 7.49, 23.136], [5.918, 3.709, 23.122], [0.568, 11.284, 23.128], [1.204, 6.06, 23.984], [3.915, 2.299, 24.003], [6.575, 9.857, 23.97], [5.217, 6.053, 23.955], [7.889, 2.274, 23.999], [2.57, 9.856, 23.987]]}, "structure_relaxed_in_r2scan": {"lattice_angstrom": [[8.027, 0.0, 0.0], [0.0, 11.351, 0.0], [-1.347, 1.62, 41.081]], "species": ["V", "V", "V", "V", "V", "V", "V", "V", "V", "V", "V", "V", "V", "V", "V", "V", "V", "V", "Pd", "Pd", "Pd", "Pd", "Pd", "Pd", "Ge", "Ge", "Ge", "Ge", "Pd", "Pd", "Ge", "Ge", "Ge", "Ge", "Ge", "Ge", "Ge", "Ge", "Ge", "Ge", "Ge", "Ge", "Ge", "Ge", "Ge", "Ge", "Ge", "Ge", "Ge", "Ge", "Ge", "Ge", "Ge", "Ge", "Ge", "Ge", "Ge", "Ge", "Ge", "Ge", "Ge", "Ge", "Ge", "Ge", "Ge", "Ge", "Ge", "Ge", "Ge", "Ge", "Ge", "Ge", "Ge", "Ge", "Ge", "Ge", "Ge", "Ge", "Ge", "Ge", "Ge", "Ge", "Ge", "Ge", "Ge", "Ge", "Ge", "Ge", "Ge", "Ge", "Ge", "Ge", "Ge", "Ge", "Ge", "Ge", "Ge", "Ge", "Ge", "Ge", "Ge", "Ge", "Ge", "Ge", "Ge", "Ge", "Ge", "Ge", "Ge", "Ge", "Ge", "Ge", "Ge", "Ge", "Ge", "Ge", "Ge", "Ge", "Ge", "Ge", "Ge", "Ge", "Pd", "Ge", "Ge", "Ge", "Ge", "Pd", "V", "Ge", "Ge", "Ge", "Pd", "Pd", "Pd", "Pd", "Pd", "Ge", "V", "V", "V", "V", "V", "V", "V", "V", "V", "V", "V", "V", "V", "V", "V", "V", "V", "V", "Pd", "Pd", "Pd", "Pd", "Pd", "Pd", "V", "V", "V", "V", "V", "V", "V", "V", "V", "V", "V", "V", "V", "V", "V", "V", "V", "V", "Pd", "Pd", "Pd", "Pd", "Pd", "Pd", "V", "V", "V", "V", "V", "V", "V", "V", "V", "V", "V", "V", "V", "V", "V", "V", "V", "V", "Pd", "Pd", "Pd", "Pd", "Pd", "Pd"], "cartesian_positions_angstrom": [[0.569, 5.882, -16.234], [3.236, 2.084, -16.208], [3.222, 10.582, -16.236], [5.923, 6.782, -16.215], [5.952, 9.633, -16.115], [0.508, 2.996, -16.111], [1.941, 8.228, -15.326], [4.507, 4.428, -15.292], [3.218, 6.319, -15.305], [0.516, 10.084, -15.264], [5.968, 2.578, -15.251], [7.255, 0.652, -15.205], [7.22, 4.832, -14.606], [4.615, 0.168, -14.618], [1.918, 4.011, -14.56], [4.581, 8.701, -14.52], [1.845, 1.12, -14.556], [7.364, 7.808, -14.573], [1.112, 6.29, -13.61], [3.876, 2.439, -13.616], [2.584, 10.191, -13.652], [5.334, 6.407, -13.634], [6.577, 10.119, -13.435], [7.94, 2.464, -13.381], [3.056, 7.581, -12.833], [5.676, 4.033, -12.807], [0.583, 11.29, -12.661], [5.865, 1.236, -12.654], [3.351, 4.945, -12.44], [0.81, 8.673, -12.166], [4.45, 10.054, -12.086], [0.291, 4.585, -12.054], [6.414, 8.042, -12.07], [2.074, 2.739, -11.999], [1.798, 7.326, -10.157], [0.167, 11.326, -10.104], [3.761, 5.746, -10.139], [6.118, 1.302, -10.103], [5.876, 6.996, -9.938], [2.135, 1.414, -9.932], [4.107, 11.271, -9.943], [7.978, 5.703, -9.889], [5.99, 2.84, -8.103], [3.995, 4.334, -8.099], [0.012, 9.938, -8.043], [6.035, 8.506, -8.021], [1.974, 8.516, -8.014], [2.053, 2.862, -7.977], [8.029, 4.202, -7.99], [4.006, 9.87, -7.965], [6.02, 7.095, -6.02], [6.02, 1.419, -6.02], [2.007, 7.095, -6.02], [2.007, 1.419, -6.02], [0.0, 0.0, -6.02], [0.0, 5.676, -6.02], [4.013, 0.0, -6.02], [4.013, 5.676, -6.02], [0.0, 9.932, -4.013], [0.0, 4.257, -4.013], [4.013, 9.932, -4.013], [4.013, 4.257, -4.013], [2.007, 2.838, -4.013], [2.007, 8.514, -4.013], [6.02, 2.838, -4.013], [6.02, 8.514, -4.013], [2.007, 1.419, -2.007], [2.007, 7.095, -2.007], [6.02, 1.419, -2.007], [6.02, 7.095, -2.007], [4.013, 5.676, -2.007], [4.013, 0.0, -2.007], [0.0, 5.676, -2.007], [0.0, 0.0, -2.007], [4.013, 4.257, 0.0], [4.013, 9.932, 0.0], [0.0, 4.257, 0.0], [0.0, 9.932, 0.0], [6.02, 8.514, 0.0], [6.02, 2.838, 0.0], [2.007, 8.514, 0.0], [2.007, 2.838, 0.0], [6.02, 7.095, 2.007], [6.02, 1.419, 2.007], [2.007, 7.095, 2.007], [2.007, 1.419, 2.007], [0.0, 0.0, 2.007], [0.0, 5.676, 2.007], [4.013, 0.0, 2.007], [4.013, 5.676, 2.007], [0.0, 9.932, 4.013], [0.0, 4.257, 4.013], [4.013, 9.932, 4.013], [4.013, 4.257, 4.013], [2.007, 2.838, 4.013], [2.007, 8.514, 4.013], [6.02, 2.838, 4.013], [6.02, 8.514, 4.013], [2.007, 1.419, 6.02], [2.007, 7.095, 6.02], [6.02, 1.419, 6.02], [6.02, 7.095, 6.02], [4.013, 5.676, 6.02], [4.013, 0.0, 6.02], [0.0, 5.676, 6.02], [0.0, 0.0, 6.02], [2.017, 8.528, 7.971], [4.046, 4.254, 8.013], [8.056, 9.954, 8.0], [6.019, 2.82, 8.033], [4.006, 9.91, 7.998], [6.046, 8.559, 7.999], [2.024, 2.849, 8.098], [8.026, 4.257, 8.093], [5.973, 1.232, 9.897], [2.096, 7.095, 9.941], [4.173, 5.731, 9.994], [8.047, 11.294, 10.011], [3.853, -0.067, 10.025], [0.036, 5.777, 10.099], [6.098, 7.339, 10.114], [1.925, 1.489, 10.157], [0.126, 10.119, 12.09], [1.836, 8.344, 12.027], [5.651, 2.23, 12.08], [4.4, 4.469, 12.097], [3.451, 10.434, 12.452], [2.955, 1.694, 12.58], [5.976, 6.56, 12.518], [0.66, 2.743, 12.66], [0.448, 5.53, 12.608], [5.911, 9.188, 12.701], [3.879, 7.913, 13.432], [6.568, 4.14, 13.473], [2.468, 4.277, 13.552], [5.337, 0.286, 13.555], [7.931, 7.866, 13.561], [1.118, 0.354, 13.718], [4.616, 5.663, 14.446], [4.492, 2.723, 14.501], [1.913, 9.443, 14.499], [1.887, 6.556, 14.556], [7.251, 1.767, 14.532], [7.258, 10.226, 14.665], [3.26, 0.369, 15.203], [1.877, 2.296, 15.292], [4.526, 9.779, 15.237], [7.218, 6.014, 15.255], [5.913, 7.929, 15.278], [0.486, 4.125, 15.282], [5.91, 3.689, 16.117], [3.253, 7.506, 16.116], [3.229, 4.614, 16.133], [5.866, 0.826, 16.198], [0.594, 11.296, 16.196], [0.543, 8.42, 16.183], [6.546, 9.833, 17.114], [1.229, 6.048, 17.031], [3.9, 2.264, 17.062], [2.569, 9.85, 17.058], [5.23, 6.044, 17.051], [7.896, 2.283, 17.084], [4.548, 11.254, 17.93], [7.243, 7.46, 17.931], [1.891, 3.696, 17.927], [4.556, 8.401, 17.939], [7.23, 4.64, 17.919], [1.892, 0.86, 17.926], [1.889, 7.946, 18.768], [4.547, 4.154, 18.778], [7.238, 0.375, 18.79], [3.218, 6.051, 18.774], [5.892, 2.271, 18.789], [0.545, 9.838, 18.786], [3.221, 10.299, 19.64], [5.89, 6.525, 19.63], [0.544, 2.746, 19.638], [5.9, 9.366, 19.679], [0.562, 5.589, 19.642], [3.232, 1.808, 19.652], [3.882, 7.937, 20.541], [6.566, 4.166, 20.518], [1.227, 0.387, 20.526], [7.914, 7.945, 20.534], [2.548, 4.162, 20.531], [5.228, 0.377, 20.531], [1.897, 9.38, 21.421], [4.568, 5.584, 21.393], [7.248, 1.806, 21.409], [1.88, 6.514, 21.409], [4.556, 2.737, 21.415], [7.238, 10.316, 21.396], [7.222, 6.051, 22.27], [1.889, 2.278, 22.281], [4.559, 9.834, 22.276], [0.53, 4.152, 22.281], [3.233, 0.387, 22.287], [5.895, 7.946, 22.262], [0.566, 8.43, 23.134], [3.219, 4.626, 23.135], [5.899, 0.858, 23.137], [3.204, 7.468, 23.156], [5.908, 3.696, 23.135], [0.562, 11.269, 23.136], [1.19, 6.042, 23.969], [3.916, 2.292, 24.01], [6.579, 9.847, 23.952], [5.212, 6.055, 23.965], [7.888, 2.26, 24.014], [2.585, 9.846, 24.01]]}}], "notes_on_the_results": {"notes": ["the chemical potentials given are in the middle of the range that the two crystals allow; the search could add or remove atoms at those, as if from a reservoir, and the interface energy includes what that gained; had the two crystals been their only source, with pure elements left over, the same cells would give about 0.6 J/m², or less if those elements reacted in turn", "in all of its cells the two crystals have mixed, so the interface isn't abrupt: the barrier there is that of the mixed layer found, and not of the contact's own crystal and face, and the interface energy includes the heat of that reaction, as far as this thin cell and short search let it go"]}, "run_times": ["structure search with the learned potential PET-MAD, 2 runs (148 to 210 atoms): 955 to 1,095 s each on 16 vCPUs (AMD EPYC).", "r²SCAN relaxation in our DFT code (148 atoms): 353 s on 16 vCPUs (Intel Xeon).", "r²SCAN single point in our DFT code (148 atoms): 262 s on 60 vCPUs (AMD EPYC).", "r²SCAN relaxation in our DFT code (210 atoms): 456 s on 60 vCPUs (AMD EPYC).", "r²SCAN single point in our DFT code (210 atoms): 166 s on 60 vCPUs (AMD EPYC)."]}